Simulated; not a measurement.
{"property": "adsorption energy", "adsorbate": "BH3", "adsorbate_name": "borane", "adsorbate_formula": "H3B", "surface": "bare RuAl(110)", "series": ["Adsorption of compounds of B on bare RuAl(110), changing the ligands", "Adsorption of the compounds MH3 on bare RuAl(110), changing the central atom M", "Adsorption of BH3 on bare silicides and aluminides, changing the compound"], "definition": "The energy of the slab with one adsorbate, less those of the relaxed clean slab and the free adsorbate, so that a negative one means binding. It has no zero-point, thermal or spin–orbit term.", "method": "Plane-wave PAW DFT, with a dipole correction and Gaussian smearing of 0.2 eV, extrapolated to none. r²SCAN+rVV10 relaxed the slabs at a cutoff of 570 eV with a shifted 2×2 mesh, and their energies are single points with a Γ-centred 3×3 mesh. rev-vdW-DF2, vdW-DF2 and RPBE each relaxed the lowest structure and its references again, with no search of its own (so a looser form may be lower in it) and with the slab scaled to its own lattice, at 510 eV (570 for vdW-DF2). The free adsorbate is in a box, at Γ with 0.01 eV of smearing. The DFT code's cutoffs are the middle of a smooth edge, and its single points have its search for lower electronic states. The slab's runs have no spin, though r²SCAN+rVV10 would lower the clean one's free energy at this smearing by 0.04 eV by making it magnetic, which is probably an artefact.", "slab": "The slab was cut from the bulk crystal, with 4 atomic layers. The lowest 2 are held at the bulk's places. Its cell has 32 Ru and 32 Al, and one adsorbate on one side, which is 1.00 per nm².", "search": "The learned potential PET-MAD with D3 and another learned potential proposed poses from 208 starts and 48 further moves. DFT took a few steps in 5 trials, and went on to relax 3. The search was for the whole molecule, and didn't look for its reactions, whose products may lie much lower. Starts were put in contact, so a barrier may lie between the gas and a structure here.", "known_errors": "Against 16 measured energies of NH₃ and small organic molecules on Cu, Ag, Au and Pt, r²SCAN+rVV10 failed our check. It missed them by 0.22 eV on average (31% of their mean), always binding too strongly, and changes between like cases by 0.22 eV (42%). The other methods' errors in the energies were 11% in rev-vdW-DF2, 34% in vdW-DF2 and 55% in RPBE (4 cases). None of those adsorbates had B. Against the RPA on its own structures, on Cu, Ru, Mo and TiN, r²SCAN+rVV10 bound molecules more strongly by 0.42 eV on average (44%, in 38 cases), and atoms and radicals by 0.45 eV (12%, in 17). rev-vdW-DF2 did so by 21% and 13%. In 70 random cases, two searches that were at least as thorough as this one differed by over 0.05 eV in five (by up to 1.2 eV, or about 50%), and in a sixth only one of them found a minimum with the molecule whole. So a lower structure is missed in a few per cent or more. In 25 cases, 1.3 to 2 times the area moved the energy by 0.02 eV on average (1%), and 0.19 at most. On ten metallic faces two more held layers moved CO's and O's energies by 0.06 eV on average (2%), and by 0.13 at most.", "notes": ["The energies count from a single molecule, but its vapour can be largely dimers or larger clusters, from which it would bind less strongly."], "doubts": ["Some of these results are doubtful; see the notes after them."], "adsorption_energy_eV": {"r²SCAN+rVV10": -2.91, "rev-vdW-DF2": -2.66, "vdW-DF2": -1.56, "RPBE": -2.18}, "agreement": "The 4 functionals agree on the sign. They span 1.35 eV, or 46% of r²SCAN+rVV10's value.", "the_same_from_half_of_B2H6_eV": {"r²SCAN+rVV10": -1.83, "rev-vdW-DF2": -1.64, "vdW-DF2": -0.85, "RPBE": -1.22}, "in_r²SCAN+rVV10": {"geometry": {"about": "A bond here is a distance within 0.4 Å of the sum of two covalent radii, or 0.3 Å with H.", "binding": "Its B is bonded to 1 Al and 2 Ru of the surface; 2 of its H are each bonded to 1 Ru of the surface.", "bonds_to_the_surface": {"adsorbate B (which had bonds to 3 H) to surface Ru": {"ang": [2.15, 2.15], "bond_index_ICOBI": [0.5, 0.5]}, "adsorbate H (which had bonds to 1 B) to surface Ru": {"ang": [1.7, 1.71], "bond_index_ICOBI": [0.28, 0.28]}, "adsorbate B (which had bonds to 3 H) to surface Al": {"ang": [2.42], "bond_index_ICOBI": [0.36]}}, "height_of_its_lowest_B_over_the_outermost_Al_and_Ru_ang": 1.63, "its_most_changed_bonds_free_and_adsorbed_ang": {"B–H": [[1.19, 1.417], [1.191, 1.416], [1.19, 1.202]]}, "angles_free_and_adsorbed_deg": {"at its bonded B": [[120.0, 120.0, 120.0], [99.4, 99.7, 121.3]]}, "largest_move_in_the_slab_but_for_H_ang": {"Ru": 0.11}, "shortest_distance_to_its_periodic_images_ang": 8.59}, "parts_of_the_energy_eV": {"straining_the_slab": 0.1, "straining_the_adsorbate": 2.13, "joining_the_two_in_those_shapes": -5.14}, "rVV10's_term_within_the_whole_eV": -0.18, "bader_charges_e": {"net_on_the_adsorbate's_atoms": -0.46, "at_its_closest_bonds_before_and_after": {"adsorbate H (which had bonds to 1 B)": [-0.65, -0.34], "surface Ru": [-1.84, -1.58], "adsorbate B (which had bonds to 3 H)": [1.93, 0.84], "surface Al": [1.72, 1.93]}}, "dipole_of_the_free_adsorbate_debye": 0.0, "work_function_clean_and_covered_eV": [4.82, 4.85], "d_band_centre_of_the_clean_site_from_the_fermi_level_eV": {"Ru": -0.92}, "vibrations": {"about": "Harmonic and unscaled. The slab is fixed but for atoms bonded to the adsorbate (unless 6.5 or more times as heavy as their partner), so some modes are partly the slab's. The zero-point change is with all of it fixed. The adsorbed list has only modes with over 12% of their kinetic energy on the adsorbate. Modes against the surface are rough, and those under 100 cm⁻¹ aren't listed.", "free_per_cm": [2690, 2689, 2552, 1195, 1195, 1156], "adsorbed_per_cm": [2527, 1727, 1718, 1186, 1144, 825, 627, 474, 441, 377, 310, 145], "change_of_zero_point_energy_on_adsorption_eV": 0.0}, "other_relaxed_structures": [{"binding": "Its B is bonded to 2 Al and 1 Ru of the surface; 1 of its H is bonded to 1 Ru of the surface.", "closest_bonds": ["adsorbate B (which had bonds to 3 H) to surface Ru, 2.22 Å", "adsorbate H (which had bonds to 1 B) to surface Ru, 1.77 Å"], "energy_from_the_same_zero_eV": -1.98}], "structure": {"about": "In Å, from the slab's nearest atom, with z along the outward normal.", "cell_ang": [[11.907, 0.0, 0.0], [-5.954, 8.42, 0.0], [0.0, 0.0, 23.0]], "adsorbate": ["B -1.46 -0.39 1.53", "H -0.22 0.30 1.66", "H -2.69 0.29 1.66", "H -1.46 -1.00 2.57"], "nearest_atoms_of_the_slab": ["Ru 0.00 0.00 0.00", "Ru -2.92 0.00 0.00", "Al -1.46 -2.15 -0.12", "Al -1.46 2.15 -0.13", "Al 1.48 2.11 -0.08", "Al -4.40 2.11 -0.08", "Al 1.51 -2.07 -0.10", "Al -4.43 -2.07 -0.10", "Ru 2.99 0.03 -0.11", "Ru -5.92 0.03 -0.10", "Al -1.46 0.02 -2.17"]}}, "as_the_other_functionals_relaxed_it": {"rev-vdW-DF2": {"lattice_longer_by_percent": 0.5, "bond_from_its_B_to_Ru_ang": 2.19}, "vdW-DF2": {"lattice_longer_by_percent": 2.7, "bond_from_its_B_to_Ru_ang": 2.29}, "RPBE": {"lattice_longer_by_percent": 1.5, "bond_from_its_B_to_Ru_ang": 2.19}}, "orbital_levels_from_the_vacuum_eV": {"about": "An empty level within 1.2 eV of the vacuum is left out.", "r²SCAN+rVV10": {"free_adsorbate": {"highest_filled": -8.79, "lowest_empty": -2.52}}}, "notes_on_the_results": {"doubts": ["It counts as whole, but has 2 B–H bonds stretched by over 18%, and so has gone part of the way to a reaction."]}, "runs_below": "They are those on the slab with its adsorbate, and any that ran out of memory. The references' had like inputs, and are left out with their warnings. The first steps were stopped after six on purpose, which the DFT code can call a failure.", "run_times": ["relaxations with a learned potential, and not DFT (68 atoms): 19 s on one shared H100.", "search for poses with the learned potential PET-MAD-S 1.6.0 and D3 (68 atoms): 515 s on 16 vCPUs (Intel Xeon).", "r²SCAN+rVV10 first steps from several poses in the DFT code, 2 runs (68 atoms): 214 to 672 s each on 8 vCPUs (Intel Xeon).", "r²SCAN+rVV10 relaxation (68 atoms): 120 s on 8 vCPUs (Intel Xeon).", "r²SCAN+rVV10 forces at displaced structures, for vibrations, in the DFT code (68 atoms): 2,878 s on 8 vCPUs (Intel Xeon).", "r²SCAN+rVV10 single point, 2 runs (68 atoms): 375 to 391 s each on 8 vCPUs (AMD EPYC).", "rev-vdW-DF2 relaxation (68 atoms): 117 s on 8 vCPUs (AMD EPYC).", "rev-vdW-DF2 single point (68 atoms): 116 s on 8 vCPUs (Intel Xeon).", "vdW-DF2 relaxation (68 atoms): 123 s on 8 vCPUs (AMD EPYC).", "vdW-DF2 single point (68 atoms): 206 s on 8 vCPUs (Intel Xeon).", "RPBE relaxation (68 atoms): 83 s on 8 vCPUs (Intel Xeon).", "RPBE single point (68 atoms): 38 s on 8 vCPUs (AMD EPYC)."]}